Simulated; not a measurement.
{"formula": "Tl2Ag2USe4", "space_group": "C2/m", "property": "relaxed structure and formation energy", "method": {"name": "r²SCAN+rVV10", "program": "dft", "known_error": "On compounds of Pa to Cm in our tests, with or without rVV10, it missed over 50 measured formation enthalpies by 0.07 to 0.08 eV per atom and 147 volumes by 2.2% on average."}, "notes": ["A learned potential took the relaxation's first steps, and DFT finished it. No distortion of lower symmetry was looked for, except any that an order of spins or orbitals brings, so the crystal may be unstable against one.", "The values with spin–orbit coupling rest on a further run, with no atom moved and the spins started along c. All the others leave it out. With Pa to Cm we haven't tested the coupling's effect on the formation energy against measurement, and it can differ much between functionals and between programs.", "The hull is built from a list of measured and predicted phases of these elements, in the same method. Most of those were relaxed by a learned potential and then loosely by DFT, which in a few left the potential's cell as it was.", "In our tests the cohesive energies of 22 transition metals missed by 0.4 eV per atom on average, and a compound carries its elements' errors in proportion.", "In our tests the cohesive energies of Th to Cm missed by up to 1 eV per atom.", "Without spin–orbit coupling, which lowers free atoms of Tl, Pb, Bi and Po, the cohesive energy is too high.", "A label such as Se1 counts that element's sites, in the structure's order.", "The formation energy is relative to hcp Tl, fcc Ag, α-U and trigonal Se.", "Our list of phases has no other structure of this formula, so none was compared.", "A partly filled 5f shell has several states in r²SCAN, and a calculation can end in one that is up to 0.1 eV per atom above the lowest, with another gap and another ranking of the magnetic orders.", "The moments on uranium are the spins alone, without the orbital moment, which opposes the spin and is usually as large or larger. The real moments on uranium, and their order, may be quite different, or they may vanish.", "Uranium has no stable isotope, so this crystal is radioactive.", "With spin–orbit coupling a gap in r²SCAN+rVV10 is usually too narrow, so it needn't be nearer the real one than the gap without.", "r²SCAN+rVV10 can choose the wrong magnetic order, or give one to a crystal that really has none."], "structure": {"cell": {"a": 14.464, "b": 4.274, "c": 9.459, "beta": 127.14}, "sites": [["Tl", "4i", 0.3702, 0, 0.2917], ["Ag", "4i", 0.3076, 0, 0.6277], ["U", "2a", 0, 0, 0], ["Se", "4i", 0.0719, 0, 0.3539], ["Se", "4i", 0.3453, 0, 0.9383]], "relaxed_in": "r²SCAN+rVV10", "before_relaxation": {"source": "a measured one from the Crystallography Open Database", "space_group": "C2/m", "cell": {"a": 14.492, "b": 4.23, "c": 9.475, "beta": 127.3}, "sites": [["Tl", "4i", 0.3715, 0, 0.2907], ["Ag", "4i", 0.3103, 0, 0.631], ["U", "2a", 0, 0, 0], ["Se", "4i", 0.0718, 0, 0.3547], ["Se", "4i", 0.3443, 0, 0.9379]]}}, "values": {"formation_energy_eV_per_atom": -0.773, "energy_above_hull_meV_per_atom": 0, "cohesive_energy_eV_per_atom": 3.87, "band_gap_eV": 0.6, "gap_is_direct": false, "least_direct_gap_eV": 0.66, "density_g_per_cm3": 8.39, "volume_Å3_per_atom": 25.9, "magnetic_order": "ferromagnetic", "kind_of_order_is_decided_in_this_method": true, "net_moment_μB_per_formula_unit": 2.0, "formation_energy_with_spin_orbit_eV_per_atom": -0.738, "band_gap_with_spin_orbit_eV": 0.43, "dimensions_of_bonding": 3, "is_polar": false, "nearest_neighbours_Å": {"Ag–Se": 2.64, "U–Se": 2.84, "Tl–Se": 3.14}, "neighbours": {"Tl": "7 Se at 3.14 to 3.62 Å, 1 Tl at 3.43 Å and 3 Ag (2 at 3.76 and 1 at 3.79 Å)", "Ag": "4 Se (1 at 2.64, 2 at 2.70 and 1 at 2.77 Å), 2 Ag at 2.88 Å, 2 U at 3.59 Å and 3 Tl (2 at 3.76 and 1 at 3.79 Å) [AgSe₄ tetrahedron, angles 104 to 116°]", "U": "6 Se (2 at 2.84 and 4 at 2.89 Å) [USe₆ octahedron, angles 85 to 95°]", "Se1": "3 Ag (2 at 2.70 and 1 at 2.77 Å), 1 U at 2.84 Å and 4 Tl (2 at 3.37 and 2 at 3.62 Å)", "Se2": "1 Ag at 2.64 Å, 2 U at 2.89 Å and 3 Tl (1 at 3.14 and 2 at 3.29 Å)"}, "lowest_mixture_of_other_formulas": [{"formula": "TlAgUSe3", "space_group": "Cmcm", "share_of_atoms": 0.667, "formation_energy_eV_per_atom": -0.97, "structure_is_from": "OQMD"}, {"formula": "TlAgSe", "space_group": "Pnma", "share_of_atoms": 0.333, "formation_energy_eV_per_atom": -0.304, "structure_is_from": "the Materials Project"}], "energy_above_that_mixture_meV_per_atom": -25}, "measured": ["Measured at 100 K: a = 14.492 Å, b = 4.230 Å, c = 9.475 Å and β = 127.30° (Bugaris et al., Inorganic Chemistry, 2011; COD 4325666). The relaxed volume is 0.9% larger. In the measured cell, the relaxed fractional coordinates put every atom within 0.04 Å of its measured place.", "Measured: volume 25.67 Å³/atom (100 K, diffraction)."], "notes_on_the_results": {"notes": ["Through its 7 Se, Tl shares faces with 3 Tl, edges with 4 Tl, 4 Ag and 3 U, and corners with 7 Ag and 4 U. Through its 4 Se, Ag shares edges with 4 Tl, 2 Ag and 2 U, and corners with 7 Tl, 2 Ag (Ag–Se–Ag 105°) and 1 U. Through its 6 Se, U shares edges with 6 Tl, 4 Ag and 2 U, and corners with 8 Tl and 2 Ag.", "The relaxed crystal is itself among the listed phases, and the Materials Project or the COD lists a sample in its space group.", "The band gap is indirect, from Γ to a point near k = (1, 0, −0.2). Both edges of the gap belong to the majority spin. The least direct gap within one spin lies at a point near k = (1, 0, −0.27). r²SCAN puts the filled 5f levels of uranium too high and the empty ones too low, so the real gap may be much wider than r²SCAN's. Here k is in the reciprocal axes of the conventional cell.", "Spin–orbit coupling changes the gap by at most a third, and on average narrows the direct gaps by under a third of the least one, so the bands are taken not to be inverted by it."]}, "run_times": {"relaxation_and_ground_state": ["r²SCAN+rVV10 single point (9 atoms, 40 k-points, spin-polarised): 6.0 min on 4 vCPUs (AMD EPYC).", "r²SCAN+rVV10 single point, 11 runs: from 15 s (9 atoms, 225 k-points, light settings) to 7.1 min (18 atoms, 96 k-points, spin-polarised) on 16 vCPUs (AMD EPYC), summing to 14 min.", "r²SCAN+rVV10 relaxation, 5 runs (spin-polarised): from 4.8 min (9 atoms, 81 k-points, 12 steps) to 21 min (18 atoms, 48 k-points, 8 steps) on 16 vCPUs (AMD EPYC), summing to 43 min.", "r²SCAN+rVV10 relaxation, 3 runs (spin-polarised): from 6.1 min (9 atoms, 432 k-points, 2 steps) to 14 min (18 atoms, 96 k-points, 5 steps) on 32 vCPUs (AMD EPYC), summing to 32 min.", "r²SCAN+rVV10 relaxation, with its SCF unconverged (9 atoms, 432 k-points, spin-polarised): 4.6 min on 16 vCPUs (AMD EPYC).", "r²SCAN+rVV10 single point with band energies, 4 runs (9 atoms, spin-polarised): from 2.5 min (60 k-points, bands at 17 k-points) to 9.8 min (432 k-points, bands at 15 k-points) on 16 vCPUs (AMD EPYC), summing to 29 min.", "r²SCAN+rVV10+SOC single point with band energies, 2 runs (9 atoms, 60 k-points): 9.9 min (bands at 17 k-points) and 16 min (with a search for the band edges over many further k-points) on 16 vCPUs (AMD EPYC).", "Together these used 49 vCPU-hours."]}}